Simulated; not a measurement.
{"formula": "Mg3Pt12Al", "space_group": "P4/mmm", "property": "optical response and colour of a metal", "method": {"name": "r²SCAN", "program": "dft", "known_error": "In our tests on 21 metals, its reflectance near 633 nm missed the measured one by 4 percentage points in the median, but by 19 to 28 in copper, TiN and AuAl₂, and in an earlier test by 38 in VN."}, "notes": ["The spectrum is that of independent particles, without local fields or spin–orbit coupling. The free electrons' damping isn't calculated, but taken as 0.1 eV. The transitions between bands are smeared by 0.1 eV, and their lifetimes, which would smooth peaks and dips, are left out.", "A reflectance is a flat surface's at normal incidence, and the colour is that of its mirror reflection in daylight. They and ε are means over polarisations. The film is free-standing and has that mean ε, and the sunlight is AM1.5G. The sphere is far smaller than the wavelength, and a value for a range is a mean over photon energy. The dip is the lowest clear local minimum from 390 to 750 nm, and its place is only rough.", "The lowest plasmon is taken as the first energy at which ε₁ rises through zero with an ε₂ under 2, or under 5 if that zero is sharp. The strongest peak of energy loss can lie far higher. Over 8 eV ε₁ often grazes zero, so the plasmon can be many eV wide, and another zero could have counted. Its energy hasn't been tested against measurement."], "values": {"unscreened_plasma_energy_of_free_electrons_eV": 5.25, "least_unscreened_plasma_energy_over_polarisations_eV": 4.57, "polarisation_of_plasmon_and_onset": "across c", "lowest_plasmon_eV": 20.28, "interband_onset_eV": null, "reflectance_percent": {"450 nm": 66, "550 nm": 67, "633 nm": 60, "650 nm": 59}, "permittivity_at_633_nm": {"ε1": -0.92, "ε2": 28}, "dip_in_reflectance": {"wavelength_nm": 650, "reflectance_percent": 59}, "interband_ε2": {"0.5 eV": 58, "0.75 eV": 38, "1 eV": 32, "1.25 eV": 33, "1.5 eV": 31, "2 eV": 29, "3 eV": 12, "5 eV": 5.8}, "plasmonic_quality_−ε1/ε2_at_633_nm": 0.03, "colour_CIELAB": {"L*": 85, "a*": -4, "b*": 0, "C*": 4}, "sunlight_absorbed_by_an_opaque_piece_percent": 33, "daylight_through_a_10_nm_film_percent": 14, "width_of_hyperbolic_range_eV": 0.0, "absorption_of_a_small_sphere_in_water_um2_per_um3": {"400 to 700 nm": 12, "700 to 1350 nm": 4.3}, "mean_interband_ε2_from_800_to_2500_nm": 36}, "structure": {"cell": {"a": 3.919, "c": 15.668}, "sites": [["Mg", "1a", 0, 0, 0], ["Mg", "2g", 0, 0, 0.2515], ["Pt", "1c", 0.5, 0.5, 0], ["Pt", "1d", 0.5, 0.5, 0.5], ["Pt", "2h", 0.5, 0.5, 0.2518], ["Pt", "4i", 0, 0.5, 0.1257], ["Pt", "4i", 0, 0.5, 0.3783], ["Al", "1b", 0, 0, 0.5]], "relaxed_in": "r²SCAN", "starting_structure": "a calculated one from the Alexandria database"}, "ground_state": {"method": "r²SCAN", "program": "dft", "energy_above_hull_meV_per_atom": 4, "magnetic_order": "none"}, "notes_on_the_results": {"notes": ["The free electrons' plasma energy is 5.25 eV (5.6 across c and 4.6 along c). The plasmon is given for light polarised across c, where the crystal conducts best. That polarisation's ε₁ first rises through zero at 6.97 eV, but with an ε₂ of 4.2 that is too damped to count as a plasmon. With such a loss a zero counts only if its width is under a fifth of its energy, and this one's width is 6.23 eV. The lowest zero that is sharp, or has little loss, is the plasmon at 20.28 eV.", "For light polarised across c, the ε₂ of the transitions between bands is already over 1 at 0.3 eV, the lowest energy that is looked at, so no onset is given. A clear window, in which it stays under 1 just above the plasmon, is looked for only where the plasmon lies under 5 eV.", "Between 0.5 and 5 eV, a small sphere of it in water absorbs with its most prominent peak at 4.72 eV, where its cross-section for each volume is 91 μm² per μm³ and ε is −2.3 + 5.1i for the polarisation that absorbs most. The sphere's plasmon needs ε₁ near −3.5 and a small ε₂.", "From 6.97 eV to 7.07 eV, ε₁ is negative for one polarisation and positive for another, and that is the widest of several such stretches. But to count as hyperbolic it has to be larger in size than ε₂ in both, and no such range is 0.05 eV wide. Within that stretch it comes nearest at 7.03 eV, where ε is 0.09 + 4.2i across c and −0.09 + 4.2i along c."]}, "run_times": {"this_property": ["r²SCAN single point with independent-particle optics (16 atoms, 256 k-points, 128-point k-mesh for the optics, 262 bands, k·p interpolation between the k-points): 3.3 min on 4 vCPUs (AMD EPYC)."]}}